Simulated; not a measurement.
{"formula": "LaFeSi", "space_group": "P4/nmm", "property": "electric field gradients and quadrupole couplings", "method": {"name": "r²SCAN", "program": "dft", "known_error": "In our tests on 74 crystals, none a known magnet or with a U, 83 quadrupole couplings lay typically 10% from the measured ones, but small ones can be far off, and in four salts with nearly degenerate d orbitals Fe's Mössbauer splittings were mostly 1.6 to 3 times too large."}, "notes": ["The gradients are for atoms at rest. Vzz is the tensor's principal value of largest size. A coupling is the size of eQVzz/h, for the isotope's tabulated quadrupole moment Q (Stone, IAEA, INDC(NDS)-0833, 2021).", "The gradients are those of the magnetic state, whose order, uneven filling of the orbitals or slight distortion can give a site a gradient or an asymmetry that the structure's symmetry forbids. Where it makes a site's atoms differ, the largest is given. An NQR line leaves out the hyperfine field of that order, which would split it.", "The remaining notes are on the crystal's structure and ground state.", "r²SCAN puts the magnetic metals Cr, Fe and Co too low in energy beside many of their compounds, so one that has been made can seem unstable, most of all where that element is among its competing phases.", "r²SCAN can give a metal moments that are too large, or that the real one lacks, and can choose the wrong order."], "caution": "Some of these results are doubtful; see the notes after them.", "structure": {"origin_choice": 2, "cell": {"a": 4.193, "c": 7.052}, "sites": [["La", "2c", 0.25, 0.25, 0.3192], ["Fe", "2a", 0.75, 0.25, 0], ["Si", "2c", 0.25, 0.25, 0.8273]], "relaxed_in": "r²SCAN", "starting_structure": "a calculated one from the Materials Project"}, "values": {"sites": {"La": {"Vzz_1e21_V_per_m2": 3.41, "asymmetry": 0.12, "Vzz_axis": "along c", "isotope": "139La", "quadrupole_coupling_size_MHz": 17.0, "highest_NQR_line_MHz": 3.64}, "Fe": {"Vzz_1e21_V_per_m2": 0.76, "asymmetry": 0.98}, "Si": {"Vzz_1e21_V_per_m2": 0.95, "asymmetry": 0.1}}}, "ground_state": {"method": "r²SCAN", "program": "dft", "energy_above_hull_meV_per_atom": 62, "magnetic_order": "antiferromagnetic"}, "notes_on_the_results": {"notes": ["At Fe and Si, a coarser mesh of k-points may change the gradient by up to a quarter, or by 0.04 × 10²¹ V/m² where it is small.", "Where the asymmetry is near 1, Vzz's sign and axis say little.", "The remaining notes are on the crystal's structure and ground state.", "In its magnetic order, a distortion strains the crystal by up to 0.8%, which is averaged out in the structure that is given."]}, "run_times": {"this_property": ["r²SCAN single point with electric field gradients, 2 runs (12 atoms, spin-polarised): 27 s (360 k-points) and 86 s (784 k-points) on 16 vCPUs (AMD EPYC)."]}}